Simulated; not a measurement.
{"formula": "CrNiSi", "space_group": "Pnma", "property": "dilute substitutional solute", "of": {"solute": "P"}, "method": {"name": "r²SCAN supercell, relaxed in a fixed cell and corrected for its strain", "program": "dft", "known_error": "In pure non-magnetic metals, plain r²SCAN missed 22 measured heats of solution by 0.13 eV on average and up to 0.5, 32 changes of volume by 0.6 Å³ and up to 3.8, with transition metals' the worst, and 18 bindings with a vacancy by 0.07 eV and up to 0.2, and all three heats at saturation were 0.3 to 0.7 eV too high; no compound was checked; no magnet was checked in this functional."}, "notes": ["One atom of P took the place of one of Si or Ni or Cr in an antiferromagnetic supercell of 72 atoms that repeats every 9.7 Å, and the atoms were relaxed in the fixed cell. Each of six unlike sites was calculated.", "The remaining notes are on the crystal's structure and ground state.", "r²SCAN can give a metal moments that are too large, or that the real one lacks, and can choose the wrong order.", "r²SCAN's large moments on Cr made several metals' volumes over 5% too large in our tests."], "caution": "The crystal's structure or ground state is in some doubt; see the notes after the results.", "values": {"replaces": "Si", "heat_of_solution_from_its_element_eV": -1.41, "chemical_potential_of_the_replaced_atom_for_that_heat_from_its_element_eV": -0.9, "heat_of_solution_at_saturation_eV": 0.05, "change_of_volume_Å3_per_solute_atom": -1.2}, "structure": {"cell": {"a": 5.879, "b": 3.684, "c": 6.808}, "sites": [["Cr", "4c", 0.0178, 0.25, 0.1774], ["Ni", "4c", 0.1541, 0.25, 0.5624], ["Si", "4c", 0.2741, 0.25, 0.8769]], "relaxed_in": "r²SCAN", "starting_structure": "a calculated one from the Materials Project"}, "ground_state": {"method": "r²SCAN", "program": "dft", "energy_above_hull_meV_per_atom": 0, "magnetic_order": "antiferromagnetic"}, "notes_on_the_results": {"notes": ["Its heat of solution on Si is −1.41 eV, counted from black P (space group Cmce; measured enthalpies usually start from red P or else from white P, which lies higher), so dissolving it gives off heat. That is for the growth of the host that favours the solute most, with a chemical potential, counted from the element at 0 K, of −0.90 eV for Si, in equilibrium with elemental Cr and solid Cr₆Ni₁₆Si₇ from the Materials Project. The heat would be −1.31 eV on Si, 1.26 eV on Ni, 1.60 eV on Ni, 1.69 eV on Cr and 1.79 eV on Cr, in the growth that favours each. So those differences needn't be site preferences. The P prefers the site of Si to that of Ni by 3.09 eV where the host is grown poorest in Si, and the site of Si to that of Ni by 2.09 eV where it is poorest in Ni or Cr. At saturation the heat on Si is 0.05 eV, with chemical potentials, counted from the elements at 0 K, of −0.82 eV for P and −0.26 eV for Si, in equilibrium with solid CrNiP from the Materials Project. The higher the heat at saturation, the less dissolves.", "With the P on Si, relaxing moves the nearest atoms: 4 Ni by 0.03 Å inwards; 5 Cr by 0.01 Å inwards on average. The P stays on the site, and as nearest neighbours has 4 Ni at 2.21 to 2.25 Å and 5 Cr at 2.53 to 2.57 Å. By the cell's stress and the host's bulk modulus, each atom of P would shrink the crystal by 1.2 Å³, or 9% of a mean atom's volume. The P itself has next to no moment. The cell has a net moment of 0.11 μB.", "On Si the P would change the volume by −1.1 Å³, and has 4 Ni at 2.21 to 2.24 Å and 5 Cr at 2.48 to 2.61 Å. On Ni it would change the volume by +5.2 Å³, and has 4 Si at 2.30 to 2.51 Å and 5 Cr at 2.46 to 2.75 Å. On Ni it would change the volume by +5.4 Å³, and has 4 Si at 2.27 to 2.49 Å, 6 Cr at 2.47 to 3.10 Å and 2 Ni at 3.11 Å. On Cr it would change the volume by +4.6 Å³, ends 0.66 Å off the site, and has 3 Si at 2.27 to 2.56 Å, 3 Ni at 2.31 to 2.64 Å and 2 Cr at 2.56 Å.", "No site between the atoms was calculated. Each cell was relaxed again after the P had been pushed 0.3 Å off its place, so that no symmetry could hold it. That gained no more than 0.02 eV. A lower form may still have been missed. Zero-point motion and the entropy of vibrations are left out.", "The remaining notes are on the crystal's structure and ground state.", "In its magnetic order, a distortion shifts atoms by up to 0.02 Å, which is averaged out in the structure that is given."]}, "run_times": {"this_property": ["Choice of a supercell: 2 s on 16 vCPUs (AMD EPYC).", "r²SCAN single point, 9 runs (spin-polarised): from 5.5 min (24 atoms, 525 k-points) to 29 min (72 atoms, 175 k-points) on 16 vCPUs (Intel Xeon), summing to 2.3 h.", "r²SCAN relaxation in a fixed cell, 18 runs (72 atoms, 3×3×3 k-mesh, spin-polarised): from 3.1 min (4 steps) to 10 min (6 steps) on 16 vCPUs (Intel Xeon), summing to 1.9 h.", "Together these used 66 vCPU-hours.", "Its runs, timed or not, include those on the perfect crystal, but not any shared ones behind its elements' energies and its competing phases."]}}